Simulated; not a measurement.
{"formula": "LaYAsSe", "space_group": "R3m", "property": "orbital make-up of the electronic states", "method": {"name": "r²SCAN+rVV10, with Löwdin's projections of the states", "program": "our DFT code", "known_error": "In our tests on 61 crystals, our DFT code and VASP agreed within 0.05 eV on a centre and 1 point on a share nine times in ten, but another choice of orbitals often changes a share by 10 to 60% of itself, and typically moves a centre by 0.1 eV, or by 0.3 for an early metal's d and 0.7 for a metal's p."}, "notes": ["Our DFT code projects the states on free atoms' orbitals, made orthogonal by Löwdin's method, and our own script averages over energy, so counts and shares are approximate.", "A shell's centre is the mean energy of the middle 80% of its filled states, over all its element's atoms, and its marks are the means around their 10% and 90% points. Its count includes its share of the bonds, so a formally empty shell has one too.", "Energies are from the Fermi level, and states are counted down to −12 eV, or −17 for La 5d, Y 4d, As 4s, As 4p and Se 4p. A shell may have gaps between its marks, so its centre is a mean and needn't be a level. Weight in a distant band can pull a mark far out, and the centre too.", "Densities of states are of both spins, and are converged to about 5%, except beside narrow peaks and in dips. Those at the Fermi level are averaged over about 0.1 eV, so beside a steep edge they take in its tail.", "The rest of the states lies in shells that aren't named, such as most elements' outer s, or in no orbital, as between the atoms. Most metals' empty p shells aren't projected on, so their neighbours' counts and shares take in part of that weight.", "The d shells of La and Y are wide enough to take in part of the neighbours' states, so their weight in the filled states and at the Fermi level can be too high.", "The f shell of La is empty in the free atom, so its count is mixed in from other states, and its weight in the filled states and at the Fermi level depends much on the projection.", "These states are calculated without spin–orbit coupling, which would split Se 4p."], "values": {"filled_shells": {"La 5d": {"electrons_per_atom": 2.1, "centre_eV": null, "lower_mark_eV": null, "upper_mark_eV": -0.4}, "La 4f": {"electrons_per_atom": 0.2, "centre_eV": -2.43, "lower_mark_eV": -5.1, "upper_mark_eV": -0.2}, "Y 4d": {"electrons_per_atom": 2.0, "centre_eV": null, "lower_mark_eV": null, "upper_mark_eV": -0.5}, "As 4s": {"electrons_per_atom": 1.5, "centre_eV": -10.99, "lower_mark_eV": -11.1, "upper_mark_eV": -10.8}, "As 4p": {"electrons_per_atom": 3.8, "centre_eV": -2.93, "lower_mark_eV": -4.1, "upper_mark_eV": -2.4}, "Se 4p": {"electrons_per_atom": 4.6, "centre_eV": -4.56, "lower_mark_eV": -5.3, "upper_mark_eV": -3.3}}, "states_at_the_fermi_level_per_eV_per_atom": 0.36, "mean_states_per_eV_per_atom_in_ranges_from_the_fermi_level": {"−1.5 to 0 eV": 0.17, "−0.3 to 0 eV": 0.33, "0 to 0.3 eV": 0.38, "0 to 1.5 eV": 0.7}, "shares_at_the_fermi_level_percent": {"La 5d": 42, "Y 4d": 36, "La 4f": 8, "As 4p": 5, "Se 4p": 5, "the rest": 4}, "states_at_the_fermi_level_per_eV_per_atom_of_its_element": {"La 5d": 0.61, "La 4f": 0.12, "Y 4d": 0.52, "As 4s": 0.002, "As 4p": 0.07, "Se 4p": 0.066}}, "structure": {"cell": {"a": 4.197, "c": 20.725}, "sites": [["La", "3a", 0, 0, 0], ["Y", "3a", 0, 0, 0.4933], ["As", "3a", 0, 0, 0.7519], ["Se", "3a", 0, 0, 0.2412]], "relaxed_in": "r²SCAN+rVV10", "starting_structure": "a calculated one from the Alexandria database"}, "ground_state": {"method": "r²SCAN+rVV10", "program": "our DFT code", "energy_above_hull_meV_per_atom": 19, "magnetic_order": "none"}, "notes_on_the_results": {"notes": ["Part of La 5d lies far down, among the s bands, which pull its lower mark down to −9.2 eV, and can pull its centre too, which comes out at −3.38 eV, so neither is given as a value.", "Part of Y 4d lies far down, among the s bands, which pull its lower mark down to −9.4 eV, and can pull its centre too, which comes out at −3.50 eV, so neither is given as a value.", "Within 1.5 eV of the Fermi level the density of states, per eV and atom and averaged over about 0.1 eV, is highest (1.50) at the upper end of that range. Unaveraged, it is under 0.002, as in a gap or a very light band, from about −1.83 to −1.43 eV."]}, "run_times": {"this_property": ["Our DFT code, r²SCAN+rVV10 single point with density of states (4 atoms, 10×10×10 k-mesh, 18×18×18 k-mesh for the density of states): 26 s on 16 vCPUs (AMD EPYC)."]}}